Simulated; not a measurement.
{"film": "amorphous In–Ga–Zn oxide (In:Ga:Zn = 1:4:1)", "defect": "one H in an oxygen vacancy", "method": "Plane-wave PAW DFT in VASP 6.6.1, with the potentials In_d, Ga_d_GW, Zn, O and H, at 450 eV, in a periodic amorphous cell of about 72 metal atoms, made self-consistent at the one k-point (¼, ¼, ¼). Each run begins with a rough one in PBEsol, which in a charged cell gives a BRMIX warning, as it starts from neutral atoms. Every run is a single point at a structure that r²SCAN relaxed in our DFT code, in a cell that a learned potential had quenched. A defect's structure is a minimum from a search about one site. It needn't be the lowest there, nor its charge the stable one. The cell has one defect for about 100 O, and a uniform background cancels any charge. Its O are matched to the perfect film's by the least movement, which also names any vacant site, and a distance from the defect is from the nearest of that site and its H. r²SCAN and LAK are meta-GGAs, and HSE06 is a screened hybrid. A shift is a core electron's binding energy, as XPS sees it, less its element's mean in the perfect cell. An initial-state shift has no hole, and is that of the depth of r²SCAN's 1s level, for the metals too. A shift with the hole comes from the cost in total energy of taking an electron from one atom's O 1s, In 3d, Ga 2p or Zn 2p shell and out of the cell, while the valence electrons relax, without spin, and the atoms and the other core electrons are held. That cost less the 1s level's depth is set against its mean over eight O, or two atoms of that metal, drawn at random from the perfect cell, and the difference is added to the initial-state shift. A defect's cell is aligned with the perfect one on the levels of the half of the atoms that lie furthest from the defect. The atoms described are any hydroxyl's O, the nearest metal to any H on metal and, where electrons are trapped, the nearby metal or pair of metals whose spheres gain most s electrons in r²SCAN. Beside an H, those must also match the metals that hold the electrons in our DFT code. If that leaves no O or no metal, the most changed one is added, which is that within 4 Å whose 1s level the defect moves most, up or down. In, Ga and Zn count as bonded to O within 2.65, 2.35 and 2.5 Å, and to H within 2.45, 2.2 and 2.25, and H to O within 1.3.", "film's_making": "The film is modelled by 8 cubic, periodic and stoichiometric cells of 174 atoms, with no surface and no hydrogen of their own. A learned potential cooled each from a melt, at 10 K/ps from 1,900 to 700 K, at no pressure. r²SCAN relaxed the cells to zero pressure, though a cube keeps a shear stress of about 1 GPa, and aged them: it put a vacancy (neutral, and +2) or a proton at each O, or a hydride beside each metal atom, relaxed, undid that and relaxed again, and kept any form that was over 0.04 eV lower with no O–O or metal–metal bond. A wider search can still find lower ones. A sputtered or ALD film isn't made so, and its structure may differ.", "known_errors": "An initial-state shift can have the wrong sign beside a defect: in our first 450 or so defects, r²SCAN's hole added 0.4 to 1.0 eV at a hydroxyl, and took 0.3 to 1.0 eV from a metal with trapped electrons, 0.2 ± 0.1 from a hydride's metal and 0.1 ± 0.2 from an O beside a vacancy. Beside a charged defect that was alone, with no free carriers, the shifts would be roughly 0.2 eV higher for each positive charge and lower for each negative one, which can be 100% of them, and that isn't added. The few drawn atoms leave the zero of the shifts with a hole unsure by about 0.04 eV, or 8% of a shift of 0.5 eV. In five defects' cells, a cutoff of 600 eV or four k-points moved r²SCAN's shifts by at most 0.01 eV, or 2% of their mean size. Between gases, such shifts were within about 5% of those of PySCF with all electrons, though each metal had only two or three gases. No larger cell was tried, and no second code has repeated a film.", "lab_check": "Against hydroxyls' measured O 1s shifts in eight crystalline hydroxides and oxyhydroxides, r²SCAN's were 14% (0.16 eV) off on average, mostly too small, which passes our bar of 25%. LAK's and HSE06's were 12% off. In amorphous InGaZnO₄, ZnGa₂O₄ and ZnAl₂O₄, seven separations of O 1s from a metal's line, less the same in that metal's own oxide, were 92% (0.23 eV) off in r²SCAN, which misses that bar, though the sources themselves scatter by 0.1 to 0.3 eV. The shifts of metal–metal bonds in GaSe and InSe had the right sign and were 33% too small, but are too few for a test. No shift at a vacancy or a hydride was checked.", "series": "XPS shifts: single H atoms in oxygen vacancies in amorphous In–Ga–Zn oxide (In:Ga:Zn = 1:4:1)", "cell": {"name": "cell 2, site 112", "atoms_with_no_defect": "In12 Ga48 Zn12 O102", "side_Å": 12.82, "film's_density_g/cm³": 5.53}, "charge": "+1", "hydrogen_is": "H on metal", "metals_about_the_vacant_site_in_the_perfect_film": "Ga3", "atoms_within_4_Å_of_the_defect_or_described_below,_by_their_numbers_in_this_cell,_xyz_in_Å": "the vacant site: -0.07 -0.04 -0.34; H 173: 0.00 0.00 0.00; Ga 22: -0.72 -0.64 1.27; Ga 19: 0.85 1.46 -1.23; Ga 53: -1.35 -0.89 -1.87; O 98: -0.75 0.83 -2.24; O 120: 2.24 0.86 -0.07; O 86: -1.53 -1.98 -0.39; O 151: 0.24 0.60 2.48; Zn 61: -0.30 2.38 1.66; O 125: -2.52 -0.31 1.49; O 128: 0.27 2.95 -0.29; O 164: 0.04 -2.11 -2.59; Ga 38: 2.88 -1.00 -0.21; Zn 62: 2.25 0.88 2.01; O 145: -0.49 -2.24 2.18; O 123: -3.17 0.07 -1.04; O 104: 2.54 -1.17 -2.01; O 124: 2.45 -1.13 1.89; O 94: -2.18 2.45 1.14; O 122: 1.63 1.77 -2.87; Ga 12: -3.45 -1.46 0.24; Ga 25: -3.29 1.81 -0.14; In 7: -0.67 -3.70 -1.46; Ga 23: -2.24 1.75 -3.03", "atoms": [{"line": "O 1s of atom 98", "is": "the most changed O within 4 Å", "neighbours_(and_how_many_O_each_metal_has)": "Ga at 1.86 Å (5 O), Ga at 1.93 Å (4 O), Ga at 1.99 Å (4 O), Zn at 2.38 Å (5 O)", "from_the_defect_Å": 2.2, "in_the_perfect_film": "Ga at 1.84 Å (4 O), Ga at 1.91 Å (6 O), Zn at 1.99 Å (4 O), Ga at 2.29 Å (5 O)", "moved_from_there_Å": 0.35, "initial-state_shift_in_r²SCAN_eV": 1.13, "of_which_the_change_from_the_perfect_film_eV": 0.77, "shift_with_the_hole_eV": {"r²SCAN": 1.0, "LAK": 1.0, "HSE06": 1.04}}, {"line": "Ga 2p of atom 22", "is": "the nearest metal to an H on metal", "neighbours": "O at 1.84, 1.85, 1.98 and 2.28 Å; H at 1.60 Å; nearest metal Ga at 3.03 Å", "from_the_defect_Å": 1.6, "in_the_perfect_film": "O at 1.83, 1.84, 1.85 and 1.95 Å; nearest metal Zn at 3.05 Å", "moved_from_there_Å": 0.02, "initial-state_shift_in_r²SCAN_eV": 0.39, "of_which_the_change_from_the_perfect_film_eV": 0.18, "shift_with_the_hole_eV": {"r²SCAN": 0.19, "LAK": 0.21, "HSE06": 0.19}}], "other_atoms_within_4_Å": {"columns": "the atom (and its neighbours), its distance from the defect in Å, its initial-state shift in r²SCAN, and the change in that from the perfect film, in eV", "rows": ["Ga 19 (4 O and 1 H, was 5 O) 1.97 0.78 0.54", "Ga 53 (5 O, was 6 O) 2.17 0.55 0.51", "O 120 (Ga2Zn2) 2.40 0.65 0.36", "O 86 (InGa3, was InGa2) 2.43 0.03 0.51", "O 151 (Ga2Zn2) 2.56 0.49 -0.14", "Zn 61 (5 O) 2.92 -0.10 0.03", "O 125 (Ga3) 2.94 -0.03 0.02", "O 128 (Ga2Zn2) 2.98 0.67 0.12", "O 164 (InGa2) 3.06 0.16 0.18", "Ga 38 (5 O) 3.06 0.30 0.07", "Zn 62 (5 O) 3.14 0.13 0.06", "O 145 (InGa2) 3.16 0.46 -0.01", "O 123 (Ga4) 3.18 0.09 -0.02", "O 104 (Ga2Zn) 3.30 0.04 0.09", "O 124 (In2GaZn) 3.30 0.24 0.00", "O 94 (Ga2Zn) 3.47 -0.69 -0.06", "O 122 (GaZn3) 3.55 0.24 0.20", "Ga 12 (6 O) 3.71 -0.44 0.07", "Ga 25 (4 O) 3.72 -0.04 0.02", "In 7 (5 O) 3.88 0.38 0.16", "Ga 23 (4 O) 3.89 0.40 0.39"]}, "initial-state_shifts_in_r²SCAN_of_the_cell's_101_O": {"mean_change_from_the_perfect_film_of_the_13_within_4_Å_eV": 0.16, "greatest_eV": {"here": 1.27, "at_the_same_sites_in_the_perfect_film": 1.29}, "number_over_+0.8_eV": {"here": 3, "at_the_same_sites_in_the_perfect_film": 1}}, "rough_addition_to_the_shifts_beside_the_defect_if_it_were_alone,_with_no_background_or_free_carriers,_as_a_point_charge_in_the_film's_calculated_static_permittivity_eV": 0.22, "mean_seconds_for_one_hole_on_16_vCPUs,_with_the_last_two_starting_from_r²SCAN's_orbitals": {"the start in PBEsol": 351, "r²SCAN": 573, "LAK": 456, "HSE06": 3286}, "run_times": ["r²SCAN ground state, with core levels and field gradients, in VASP, 2 runs (174 atoms): 642 to 726 s each on 16 vCPUs (AMD EPYC, Intel Xeon).", "single points with a core hole in r²SCAN, then LAK, then HSE06, in VASP, 2 runs (174 atoms): 4,524 to 4,809 s each on 16 vCPUs (AMD EPYC, Intel Xeon).", "LAK ground state, with core levels and field gradients, in VASP (174 atoms): 1,089 s on 16 vCPUs (AMD EPYC).", "HSE06 ground state, with core levels and field gradients, in VASP (174 atoms): 3,505 s on 16 vCPUs (Intel Xeon)."]}